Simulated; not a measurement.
{"formula": "Ba2CoWO6", "space_group": "Fm-3m", "property": "shifts of the vibrations at Γ with pressure", "method": {"name": "harmonic modes at Γ, from force constants by displacements in r²SCAN+U, in cells with 2% less and more volume, with the shape and atoms relaxed, in the same magnetic order", "program": "The DFT code, with our own scripts for the modes and their slopes", "known_error": "We haven't tested a magnet's slopes against measurement, but in 14 insulators without moments, half of 62 measured slopes, all under 10 cm⁻¹ per GPa, were met within 0.4."}, "notes": ["A Grüneisen parameter is −d ln ν/d ln V, and a slope is that times the frequency over the bulk modulus, both at zero pressure and 0 K.", "In our tests, two codes' Grüneisen parameters differed by up to 0.15 for lines above 170 cm⁻¹, and mostly by up to 0.4 for those from 90 to 150, and none under 90 was compared. For a line near 90 cm⁻¹ that pressure softens fast, they were −5.9 and −4.4.", "Polar modes are taken at their transverse frequencies.", "The magnetic order lowers the symmetry, and so splits some lines. Their means are given.", "The values leave out spin–orbit coupling.", "The remaining notes are on the crystal's structure and ground state.", "In our tests on oxides, the gap in r²SCAN with a U missed measured ones by 0.5 eV on average, and was about as often too wide as too narrow.", "r²SCAN+U can choose the wrong magnetic order, or give one to a crystal that really has none."], "structure": {"cell": {"a": 8.126}, "sites": [["Ba", "8c", 0.25, 0.25, 0.25], ["Co", "4a", 0, 0, 0], ["W", "4b", 0.5, 0.5, 0.5], ["O", "24e", 0.2627, 0, 0]], "relaxed_in": "r²SCAN+U (U = 2.3 eV on Co and 3 eV on W)", "starting_structure": "a measured one from the Crystallography Open Database"}, "values": {"highest_mode_slope_cm-1_per_GPa": 5.3, "highest_mode_gruneisen_parameter": 0.92, "least_gruneisen_parameter_of_modes_from_50_cm-1": 0.55, "modes": [{"frequency_cm-1": 120, "symmetry": "T2g", "allowed_in": "Raman", "gruneisen_parameter": 2.1, "slope_cm-1_per_GPa": 1.8, "kinetic_energy_and_motion": "Ba 100%"}, {"frequency_cm-1": 132, "symmetry": "T1u", "allowed_in": "infrared", "gruneisen_parameter": 2.6, "slope_cm-1_per_GPa": 2.5, "kinetic_energy_and_motion": "Ba 55%, W 24%"}, {"frequency_cm-1": 133, "symmetry": "T1g", "allowed_in": "neither Raman nor infrared", "gruneisen_parameter": 1.7, "slope_cm-1_per_GPa": 1.6, "kinetic_energy_and_motion": "O 100%"}, {"frequency_cm-1": 206, "symmetry": "T1u", "allowed_in": "infrared", "gruneisen_parameter": 3.71, "slope_cm-1_per_GPa": 5.4, "kinetic_energy_and_motion": "Co 81%"}, {"frequency_cm-1": 270, "symmetry": "T2u", "allowed_in": "neither Raman nor infrared", "gruneisen_parameter": 0.89, "slope_cm-1_per_GPa": 1.7, "kinetic_energy_and_motion": "O 100%"}, {"frequency_cm-1": 308, "symmetry": "T1u", "allowed_in": "infrared", "gruneisen_parameter": 0.6, "slope_cm-1_per_GPa": 1.3, "kinetic_energy_and_motion": "O 60%, W 38%"}, {"frequency_cm-1": 430, "symmetry": "T2g", "allowed_in": "Raman", "gruneisen_parameter": 0.55, "slope_cm-1_per_GPa": 1.7, "kinetic_energy_and_motion": "O 100%"}, {"frequency_cm-1": 548, "symmetry": "Eg", "allowed_in": "Raman", "gruneisen_parameter": 1.8, "slope_cm-1_per_GPa": 7.0, "kinetic_energy_and_motion": "O 100%; stretches W–O"}, {"frequency_cm-1": 571, "symmetry": "T1u", "allowed_in": "infrared", "gruneisen_parameter": 1.53, "slope_cm-1_per_GPa": 6.2, "kinetic_energy_and_motion": "O 97%; stretches W–O"}, {"frequency_cm-1": 812, "symmetry": "A1g", "allowed_in": "Raman", "gruneisen_parameter": 0.92, "slope_cm-1_per_GPa": 5.3, "kinetic_energy_and_motion": "O 100%; stretches W–O"}], "bulk_modulus_GPa": 141}, "measured": ["The measured highest Raman-active phonon that isn't an LO mode is 800 cm⁻¹, by Raman scattering (Liegeois-Duyckaerts and Tarte, Spectrochimica Acta Part A, 1974).", "A measured frequency includes anharmonicity, which a harmonic one leaves out, and a mode that the measurement doesn't see can lie higher."], "ground_state": {"method": "r²SCAN+U", "program": "dft", "energy_above_hull_meV_per_atom": 0, "magnetic_order": "antiferromagnetic"}, "notes_on_the_results": {"notes": ["A separate calculation of its harmonic spectrum, by frozen waves, found no imaginary mode at its own wavevectors."]}, "run_times": {"this_property": ["r²SCAN+U relaxation in a fixed cell, 7 runs (20 atoms, 160 k-points, spin-polarised): from 25 s (1 step) to 2.7 min (3 steps) on 16 vCPUs (AMD EPYC), summing to 8.9 min.", "r²SCAN+U finite-difference Γ-point phonons with their ground state, 3 runs (20 atoms, 64 k-points, spin-polarised): 12 to 13 min each on 16 vCPUs (AMD EPYC), summing to 36 min.", "Together these used 12 vCPU-hours."]}}